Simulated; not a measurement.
{"formula": "Sc5IrIn4", "space_group": "P4/mmm", "property": "surface energy and work function", "of": {"face": "(1 0 0)", "terminations": ["2 Sc (out of 5 Sc), with 4 In (out of IrIn4) at 1.59 Å and 5 Sc at 3.17 Å beneath it as cut", "Ir (out of IrIn4), with 3 Sc (out of 5 Sc) at 1.59 Å and IrIn4 at 3.17 Å beneath it as cut"]}, "method": {"name": "r²SCAN on a slab", "program": "dft", "known_error": "In our r²SCAN tests on four faces of Fe and Ni, work functions were 0.25 to 1.0 eV too low, and Fe's mean surface energy matched measurement; other magnets' are untested."}, "notes": ["The slab was started in the crystal's magnetic order, and no other was tried at the face.", "The surface stress is rough: in our test on one face of a metal, it went from 0.8 to 1.9 N/m with the mesh and the thickness.", "The moments are sizes, for each element's outermost atoms, however deep those lie. Each is within a sphere whose radius is about 0.4 of its atom's shortest bond, so a change in that bond at the face changes the value by that alone.", "The cut isn't flat, but goes round some atoms.", "The slab's two sides differ, so its energy and stress are their means, and any pair of numbers is in the order of the terminations.", "The slab is bare and stoichiometric. A learned potential (PET-OMat) chose its cut and starting positions, from which r²SCAN relaxed it, with its middle held. A reconstruction may have been missed, and no other thickness was tried.", "The values leave out spin–orbit coupling.", "The remaining notes are on the crystal's structure and ground state.", "r²SCAN can give a metal moments that are too large, or that the real one lacks, and can choose the wrong order."], "caution": "The crystal's structure or ground state is in some doubt; see the notes after the results.", "structure": {"cell": {"a": 3.174, "c": 21.013}, "sites": [["Sc", "1a", 0, 0, 0], ["Sc", "2g", 0, 0, 0.2096], ["Sc", "2g", 0, 0, 0.4215], ["Ir", "1d", 0.5, 0.5, 0.5], ["In", "2h", 0.5, 0.5, 0.1045], ["In", "2h", 0.5, 0.5, 0.3128]], "relaxed_in": "r²SCAN", "starting_structure": "a calculated one from the Alexandria database", "slab": {"atoms": 40, "thickness_A": 12.7, "surface_cell": {"a": 3.17, "b": 21.01, "gamma": 90.0}}}, "values": {"mean_surface_energy_J_per_m2": 1.48, "work_function_eV": [3.46, 3.74], "mean_tensile_surface_stress_averaged_over_directions_N_per_m": 0.6, "outer_atoms_move_out_from_slab_middle_A": [{"Sc": -0.2}, {"Ir": -0.44}], "moment_within_spheres_of_topmost_atoms_μB": [{"Sc": 0.55}, {"Sc": {"least": 0.07, "greatest": 0.55}}], "their_moment_within_spheres_in_the_crystal_μB": [{"Sc": 0.41}, {"Sc": {"least": 0.01, "greatest": 0.4}}]}, "ground_state": {"method": "r²SCAN", "program": "dft", "energy_above_hull_meV_per_atom": 4, "magnetic_order": "ferrimagnetic", "kind_of_order_is_decided_in_this_method": false}, "notes_on_the_results": {"notes": ["The cut breaks 24.0 Sc–In (3.12 to 3.20 Å), 7.5 Sc–Sc (3.17 Å), 6.0 In–In (3.17 Å), 6.0 Sc–Ir (2.79 Å) and 1.5 Ir–Ir (3.17 Å) bonds per nm², for the two new faces together.", "Another cut of this face gives 1.54 J/m², as the mean of its two sides.", "The remaining notes are on the crystal's structure and ground state.", "The magnetic order is undecided, since the lowest states are too close to rank with confidence."]}, "run_times": {"this_property": ["The learned potential PET-OMat, first guess at the structure, which DFT may not use (10 atoms): 7 s on 4 vCPUs (AMD EPYC).", "The learned potential PET-OMat, screening and relaxations of candidate slabs, 4 runs: from 30 s (at most 96 atoms, 1 face) to 2.4 min (at most 96 atoms, 14 faces) on 16 vCPUs (AMD EPYC), summing to 4.4 min.", "r²SCAN relaxation in a fixed cell, 4 runs (spin-polarised, cell with vacuum): from 21 s (10 atoms, 144 k-points, 5 steps) to 7.2 min (50 atoms, 24 k-points, 6 steps) on 16 vCPUs, summing to 17 min.", "r²SCAN single point, 7 runs (spin-polarised): from 20 s (10 atoms, 1,296 k-points) to 5.1 min (50 atoms, 54 k-points, cell with vacuum) on 16 vCPUs, summing to 17 min.", "Together these used 10 vCPU-hours.", "These runs were for 4 cuts of its faces together."]}}